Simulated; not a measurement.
{"formula": "Sb3AsS6", "space_group": "P2_1/m", "property": "lattice thermal conductivity", "of": {"temperature_K": 600}, "method": {"name": "the phonons' Boltzmann equation with three-phonon, four-phonon and isotope scattering, and wave-like tunnelling between branches, on forces from r²SCAN+rVV10", "program": "The DFT code, phono3py 4.13 and FourPhonon 1.3, with our own scripts for the force constants", "known_error": "In our tests near 300 K, some in PBEsol, crystals that were too anharmonic for this method or had imaginary modes came out at 0.3 to 4 times the measured value."}, "notes": ["Sb and As are ordered here on sites with like surroundings, over which a real sample may mix them at random. The conductivity is the ordered model's. Scattering by disorder is left out, so the disordered alloy's may be several times lower, above all where it mixes unlike masses.", "An element's sites are numbered in the order in which the structure lists them.", "Wavevectors q are in the reciprocal axes of the conventional cell.", "The values leave out spin–orbit coupling."], "caution": "Some of these results are doubtful; see the notes after them.", "values": {"conductivity_W_per_m_K": null}, "structure": {"cell": {"a": 11.355, "b": 3.761, "c": 11.848, "beta": 102.1}, "sites": [["Sb", "2e", 0.0616, 0.25, 0.1459], ["Sb", "2e", 0.4484, 0.25, 0.6696], ["Sb", "2e", 0.8478, 0.25, 0.4209], ["As", "2e", 0.6818, 0.25, 0.9557], ["S", "2e", 0.1076, 0.25, 0.4256], ["S", "2e", 0.114, 0.25, 0.9549], ["S", "2e", 0.2736, 0.25, 0.7514], ["S", "2e", 0.4476, 0.25, 0.111], ["S", "2e", 0.6315, 0.25, 0.4755], ["S", "2e", 0.7678, 0.25, 0.7962]], "relaxed_in": "r²SCAN+rVV10", "starting_structure": "a calculated one from the Alexandria database"}, "ground_state": {"method": "r²SCAN+rVV10", "program": "dft", "energy_above_hull_meV_per_atom": 73, "magnetic_order": "none"}, "notes_on_the_results": {"notes": ["The conductivity isn't settled, since at 600 K the calculated widths of its phonons are on average 20.1% of their frequencies, counting none as over 100%, and we trust this perturbation theory only up to 8%. The fitted force constants give no imaginary phonon.", "Much of the heat would pass by tunnelling between modes, which this method overestimates in a crystal of weakly bound layers, chains or molecules. The solution itself came to 0.73 W/(m K), as a mean over directions. That and the figures below may be far off, and count as no values. In our tests, crystals that were too anharmonic mostly came out at 0.4 to 0.9 times their measured conductivities, but CuI at 4 times. The force constants were fitted to the forces in 70 randomly displaced supercells, with Born charges found by perturbation theory with r²SCAN.", "By direction, the solution came to 0.57 W/(m K) along a, 1.23 along b and 0.36 along c, and its principal values are 0.35, 0.63 and 1.23. The lowest lies 15° from c. The lowest isn't settled, since much of it is tunnelling between modes, which this method overestimates across weakly bound layers or chains. The middle principal value, 0.63, may be too high, since 63% of it is tunnelling between modes, which this method overestimates across weakly bound chains or molecules.", "The heat capacity is 1.65 MJ/(m³ K). In displacements as large as classical thermal motion's, the cubic forces are 26% of the harmonic ones. The strongest bonds set that figure, which says little of a loosely held atom. Over all the modes, most of which carry little heat, the phonons' widths are on average 20.1% of their frequencies. Four-phonon collisions make 16% of the scattering of those that carry the heat.", "Half of the heat is carried by phonons below 32 cm⁻¹, and nine tenths below 117, in a spectrum that reaches 361. Half is carried by free paths of over 3.6 nm, in modes that hold 1.3% of the heat capacity. Half is carried by phonons that are faster than 1.8 km/s, and half by those that live longer than 2.2 ps. These medians follow whichever modes still carry the heat, so more scattering can raise them.", "By frequency, in steps of 20 cm⁻¹ from zero, the shares of the heat are 31, 28, 14, 8, 5, 3, 2, 2 and 1%, with 4% above 180. By branch, counted from the lowest at each wavevector, the first 6 carry 18, 16, 11, 12, 5 and 3%, and the other 54 together 34%.", "These are the 8 modes with the largest shares of the heat on this mesh of 325 wavevectors, each with its number of equivalent wavevectors, its frequency, speed and lifetime, and their joint share: branch 2 at q = (0, 0, 1/5), ×2, 9 cm⁻¹, 2.7 km/s, 16 ps, 3.0%; branch 4 at q = (0, 1/13, 0), ×2, 29 cm⁻¹, 4.1 km/s, 5.0 ps, 2.8%; branch 4 at q = (0, 1/13, 1/5), ×4, 30 cm⁻¹, 3.6 km/s, 3.6 ps, 2.4%; branch 1 at q = (0, 0, 1/5), ×2, 6 cm⁻¹, 1.9 km/s, 25 ps, 2.3%; branch 1 at q = (1/5, 0, 0), ×2, 5 cm⁻¹, 2.5 km/s, 13 ps, 2.3%; branch 3 at q = (0, 0, 1/5), ×2, 16 cm⁻¹, 2.7 km/s, 11 ps, 2.0%; branch 2 at q = (1/5, 0, −1/5), ×2, 10 cm⁻¹, 2.0 km/s, 17 ps, 1.9%; branch 4 at q = (1/5, 1/13, −1/5), ×4, 32 cm⁻¹, 3.4 km/s, 3.2 ps, 1.8%. The modes nearest Γ also stand for the longer waves that the mesh misses, so their shares, and those of the lowest frequencies, depend on the mesh. The four-phonon rates are sampled at random, so the lifetime and share of a mode that is scattered mostly that way can be far off.", "It would be 10% higher without four-phonon scattering, the same with one isotope of each element, and 2% lower by relaxation times, which treat every collision as resisting the flow. Tunnelling between modes gives 54% of it, or 0.40 W/(m K), which is left out of the shares of the heat above. Our own correction for the longest sound waves, which phono3py's mesh samples poorly, gives 6% of the conductivity. In grains of 100 nm, whose walls scatter every phonon, it is 0.70 W/(m K), or 96% as much. That includes 0.40 W/(m K) of tunnelling, which was calculated again with the walls' scattering added to the modes' widths. Of the heat in those grains, tunnelling aside, half is carried below 35 cm⁻¹ and nine tenths below 126, and the lowest three branches carry 42%. Tunnelling isn't calculated again for the mean values without four-phonon scattering and with one isotope of each element, but is held at 0.40 W/(m K).", "By the fitted force constants, the lowest optical mode at Γ is 23 cm⁻¹, moving the atoms mostly along b, with 68% of its kinetic energy on Sb (32% on Sb1 and 20% on Sb3) and 23% on S; and the lowest mode of the waves that double the cell, at q = (0, 0, 1/2), is 13 cm⁻¹, moving the atoms mostly along b, with 47% of its kinetic energy on Sb (39% on Sb1), 33% on S and 20% on As. Under 40 cm⁻¹ the fit can be off by tens of cm⁻¹, and can hide a weak instability. A mode can be low because its atoms are heavy, so these shares needn't show which atom is held most loosely.", "At 600 K its phonons are strongly damped. Heat then also shifts their frequencies, which is left out, and can change the value by a third or more.", "Its harmonic spectrum, by frozen waves, leaves it unsettled whether any mode is imaginary.", "The remaining notes are on the crystal's structure and ground state.", "The crystal's relaxation moved far from the starting structure.", "Started from a learned potential's guess instead, DFT relaxes the crystal into another form, with space group P2_1/m and 25.17 Å³ per atom, which is 9 meV per atom lower.", "Another structure of this formula, one from the Materials Project in space group Pmc2_1, lies 52 meV per atom below the crystal.", "In r²SCAN+rVV10, a gap as narrow as this crystal's is often half the real one, or less."]}, "run_times": {"this_property": ["Drawing of randomly displaced supercells: 2 s on 4 vCPUs (AMD EPYC).", "r²SCAN+rVV10 single point, 74 runs: from 11 s (60 atoms, 2×2×2 k-mesh) to 46 s (100 atoms, 2×2×2 k-mesh) on 16 vCPUs (AMD EPYC), summing to 30 min.", "r²SCAN DFPT permittivity and Born charges with their ground state (20 atoms, 90 k-points, further k-points of its own for the field's response): 4.0 min on 16 vCPUs (AMD EPYC).", "phono3py and FourPhonon, phonon Boltzmann transport with three-phonon scattering and randomly sampled four-phonon processes, after a fit of force constants to given forces (20 atoms, 325 three-phonon q-points): 7.6 min on 16 vCPUs (AMD EPYC).", "Together these used 11 vCPU-hours."]}}